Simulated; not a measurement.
{"series": "Ti adatoms at steps of Mg", "what_changes": "the step", "about": "These values are gathered from the members' own records, and the series may have further members that aren't given here. A pair of members is compared in the methods that have both. The methods disagree on it if two put it in opposite orders, each by more than any stated margin, and it's otherwise too close to tell if one is within that margin. Signs are counted likewise. A percentage is null where the mean size is within the margin. Agreement between methods doesn't show that they're right.", "quantities": [{"quantity": "barrier for hopping along the step's foot, in eV", "methods_and_checks": ["Plane-wave PAW in the DFT code. Sites and paths were searched on a learned potential that was corrected to each member's first method, and were converged in every semilocal one, while any hybrid's values are single points. The steps lie only four to six rows apart, and wider terraces weren't tried. That, the slab's thinness and its k-mesh can each move a small value by a large part of itself. A barrier for hopping is the highest saddle on the lowest route that was found from the adatom's lowest site to a copy of it, less that site's energy. Against 5 measured barriers along steps, r²SCAN+rVV10's median error is 35% (0.27 eV), and against 10 measured Ehrlich–Schwoebel barriers it is 0.15 eV (120% of their mean size), with 0.68 eV the worst. PBEsol's are 39% and 136%, and RPBE's 30% and 98%. Always guessing the median measured value would err by 18% and 0.05 eV (44%), so both miss our marks. It was noticed afterwards that one measured descent probably counts from a trap at the step's brink. Counted so, r²SCAN+rVV10's median error falls to 0.10 eV (85%), which still misses. Real steps have kinks, at which descent can be easier."], "members": [{"member": "a B step (with a triangular microfacet) of Mg(0001)", "note": "Its own record lists a doubt, and the adatom is only metastable on the surface.", "r²SCAN+rVV10": 0.158, "PBEsol": 0.102, "RPBE": 0.153}, {"member": "an A step (with a square microfacet) of Mg(0001)", "note": "Its own record lists a doubt, and the adatom is only metastable on the surface.", "r²SCAN+rVV10": 0.305, "PBEsol": 0.31, "RPBE": 0.31}], "agreement": {"margin": 0.02, "all methods": {"on_each_member's_sign": {"agree": 2, "disagree": 0}, "on_each_pair's_order": {"agree": 1, "disagree": 0}}, "PBEsol against r²SCAN+rVV10": {"on_each_member's_sign": {"agree": 2, "disagree": 0}, "on_each_pair's_order": {"agree": 1, "disagree": 0}, "mean_difference": -0.0255, "mean_absolute_difference_as_percent_of_the_mean_size": 13.2, "mean_absolute_difference_in_changes_between_members_as_percent_of_their_mean_size": 41.5}, "RPBE against r²SCAN+rVV10": {"on_each_member's_sign": {"agree": 2, "disagree": 0}, "on_each_pair's_order": {"agree": 1, "disagree": 0}, "mean_difference": 0.0, "mean_absolute_difference_as_percent_of_the_mean_size": 2.2, "mean_absolute_difference_in_changes_between_members_as_percent_of_their_mean_size": 6.8}}}, {"quantity": "adsorption energy at the step's foot, in eV", "methods_and_checks": ["Plane-wave PAW in the DFT code. Sites and paths were searched on a learned potential that was corrected to each member's first method, and were converged in every semilocal one, while any hybrid's values are single points. The steps lie only four to six rows apart, and wider terraces weren't tried. That, the slab's thinness and its k-mesh can each move a small value by a large part of itself. An adsorption energy is from the clean slab and the free atom, and is negative where the atom binds. Against 26 measured adsorption energies of metal atoms, nearly all on metals, r²SCAN+rVV10's median error is 26% (0.53 eV; always guessing the measured median gives 15%), and it binds too strongly in 21. That misses our mark of 10%."], "members": [{"member": "a B step (with a triangular microfacet) of Mg(0001)", "note": "Its own record lists a doubt, and the adatom is only metastable on the surface.", "r²SCAN+rVV10": -2.866, "PBEsol": -3.38, "RPBE": -2.758}, {"member": "an A step (with a square microfacet) of Mg(0001)", "note": "Its own record lists a doubt, and the adatom is only metastable on the surface.", "r²SCAN+rVV10": -2.908, "PBEsol": -3.393, "RPBE": -2.769}], "agreement": {"margin": 0.02, "all methods": {"on_each_member's_sign": {"agree": 2, "disagree": 0}, "on_each_pair's_order": {"agree": 0, "disagree": 0, "too_close_to_tell": 1}}, "PBEsol against r²SCAN+rVV10": {"on_each_member's_sign": {"agree": 2, "disagree": 0}, "on_each_pair's_order": {"agree": 0, "disagree": 0, "too_close_to_tell": 1}, "mean_difference": -0.499, "mean_absolute_difference_as_percent_of_the_mean_size": 17.3, "mean_absolute_difference_in_changes_between_members_as_percent_of_their_mean_size": 69.0}, "RPBE against r²SCAN+rVV10": {"on_each_member's_sign": {"agree": 2, "disagree": 0}, "on_each_pair's_order": {"agree": 0, "disagree": 0, "too_close_to_tell": 1}, "mean_difference": 0.123, "mean_absolute_difference_as_percent_of_the_mean_size": 4.3, "mean_absolute_difference_in_changes_between_members_as_percent_of_their_mean_size": 73.8}}}]}